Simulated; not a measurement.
{"formula": "NdOsSi3", "space_group": "I4mm", "property": "Bader charges", "method": {"name": "r²SCAN, with Bader's analysis of the density", "program": "our DFT code", "known_error": "In our tests on ten compounds of lanthanides with 4f in the core, our DFT code's charge on the lanthanide was 0.03 to 0.08 e higher than VASP's, and no other element's differed by more."}, "notes": ["Sites are numbered by element in the order of the structure's list, and are given only where an element's atoms differ by 0.05 e or more.", "A Bader charge is not an oxidation state: in a salt it's usually smaller, and in an alloy it also counts how the atoms share the space.", "Our own script averages the atoms' charges, and gives any maximum of the density on a bond between two like atoms of a non-metal or metalloid to those atoms.", "Electrons between the atoms, as in an electride, count as an atom's unless the density has a maximum there.", "The values leave out spin–orbit coupling.", "The remaining notes are on the crystal's structure and ground state.", "Nd is calculated as trivalent, with its 4f electrons held in the core, so their moment and levels are left out. Its PAW file is pslibrary's, regenerated with an added f projector that was set by agreement with VASP.", "The ground state's values with spin–orbit coupling are our DFT code's without it, plus the changes that VASP finds in r²SCAN, since our DFT code can't add it with our PAW files that hold 4f electrons in the core."], "structure": {"cell": {"a": 4.241, "c": 9.942}, "sites": [["Nd", "2a", 0, 0, 0], ["Os", "2a", 0, 0, 0.3434], ["Si", "2a", 0, 0, 0.5786], ["Si", "4b", 0, 0.5, 0.2376]], "relaxed_in": "r²SCAN", "starting_structure": "a calculated one from the Materials Project"}, "values": {"mean_charges_e": {"Nd": 1.6, "Os": -2.17, "Si": 0.19}, "charges_of_unlike_sites_e": {"Si1": -0.28, "Si2": 0.42}, "mean_basin_volumes_Å3": {"Nd": 18.6, "Os": 24.8, "Si": 15.3}}, "ground_state": {"method": "r²SCAN", "program": "our DFT code", "energy_above_hull_meV_per_atom": 17, "magnetic_order_without_4f_moments": "none"}, "run_times": {"this_property": ["Our DFT code, r²SCAN single point with Bader charges (5 atoms, 972 k-points): 19 s on 4 vCPUs (AMD EPYC)."]}}